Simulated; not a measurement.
{"formula": "Mn2Ni3Pd3", "space_group": "Pmmm", "property": "magnetic ground state among collinear orders", "method": {"name": "r²SCAN", "program": "dft", "known_error": "On metals of V to Ni other than oxides and halides in our tests, it told rightly whether a magnet has a net moment or is an antiferromagnet in 82 of 96, made strong magnets' net moments 14% too large on average, and gave moments to 13 of 22 that have no magnetic order. Its competing phases and elements may have used any of our builds. Put on one zero, their energies agreed within 0.13 meV per atom in nine of ten, but about one magnetic run in fifty ended in another state."}, "notes": ["The moments are spins alone, and a site's is that within a sphere whose radius is about 0.4 of its atom's shortest bond.", "A label such as Ni1 counts that element's sites, in the structure's order.", "Moments that are too large can reverse the polarisation's sign, as they do in iron.", "In our tests r²SCAN made most magnetic metals' net moments too large, a few by over half. A weak moment can be several times too large, and even a large one may not be real."], "caution": "Some of these results are doubtful; see the notes after them.", "values": {"magnetic_order": "ferromagnetic", "kind_of_order_is_decided_in_this_method": true, "net_moment_μB_per_formula_unit": 10.87, "magnetisation_T": 1.21, "site_moments_μB": {"Mn": 3.89, "Ni1": 0.85, "Ni2": 0.8, "Pd1": 0.28, "Pd2": 0.31, "Pd3": 0.29}, "spin_polarisation_at_fermi_level_percent": -50, "list_of_orders": [{"order": "parallel spins", "energy_meV_per_magnetic_atom": 0}, {"order": "spins opposed in none of the Mn–Mn pairs at 3.59 Å and 1/5 at 3.77 Å", "energy_meV_per_magnetic_atom": 10.7}, {"order": "spins opposed in all of the Mn–Mn pairs at 3.59 Å and none at 3.77 Å", "energy_meV_per_magnetic_atom": 53}, {"order": "spins opposed in none of the Mn–Mn pairs at 3.59 Å and 2/5 at 3.77 Å", "energy_meV_per_magnetic_atom": 72}]}, "structure": {"cell": {"a": 3.779, "b": 3.783, "c": 7.337}, "sites": [["Mn", "2q", 0, 0, 0.2433], ["Ni", "1b", 0.5, 0, 0], ["Ni", "2t", 0.5, 0.5, 0.2432], ["Pd", "1d", 0.5, 0, 0.5], ["Pd", "1e", 0, 0.5, 0], ["Pd", "1g", 0, 0.5, 0.5]], "relaxed_in": "r²SCAN", "starting_structure": "a calculated one from the Alexandria database"}, "ground_state": {"method": "r²SCAN", "program": "dft", "energy_above_hull_meV_per_atom": 74}, "notes_on_the_results": {"notes": ["By their coarse meshes of k-points, the list's energies can be several meV off.", "The polarisation is averaged over about 0.1 eV, and is negative since it favours the minority spin.", "This is the lowest state found from 17 collinear starts. The list's distances and energies, per Mn or Ni atom, are from rougher runs with fewer k-points, on the structure relaxed from parallel spins. With the two compared states relaxed and with the full k-points, the best other state lies 11.9 meV per Mn or Ni atom higher. The best other state turns over less often than the simplest orders do, as with two layers up and two down, or unevenly, as with one spin in four. Against parallel spins, the lowest of the simplest lies at +71 meV per Mn or Ni atom with the full k-points. The list leaves out further states, from +75 up."]}}